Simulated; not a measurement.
{"formula": "Li2IrGa", "space_group": "F-43m", "property": "Seebeck coefficient against doping and temperature", "of": {"carriers": "electrons"}, "method": {"name": "Boltzmann equation at a constant relaxation time, on HSE06's bands with spin–orbit coupling, as our own script fitted them to its levels and r²SCAN's", "program": "The DFT code and BoltzTraP2 26.3.1", "known_error": "In our tests on five undoped semimetals at 300 K, it had the wrong sign in two, and missed the measured coefficients by 8 to 79 μV/K, while it gave another, Fe₂VAl, a false gap of about 1 eV. In later tests with the DFT code on ScAs and WSi₂, whose bands overlap by over 1 eV, it had the right signs, and missed their small coefficients by up to 7 μV/K. Our only test on a doped crystal whose bands overlap by over 0.1 eV in r²SCAN was Cu₃SbSe₄, which is really a semiconductor, and there it missed measured coefficients by up to 370 μV/K."}, "notes": ["Each mass is that of one parabolic band with as many electrons and the same conductivity or Seebeck coefficient. Those are of the electrons alone, and count the undoped crystal's own among them.", "While one sign of carrier conducts, the coefficient depends on how the relaxation time changes with energy, and not on its length. The second set of values has scattering in proportion to the density of states, which in doped crystals missed measurements by more, nearly always falling short, and sometimes had the wrong sign. Among undoped semimetals it had the measured sign in CoSi, NbP, NbAs, TaAs and ScAs, but on r²SCAN's bands not in Fe₂VAl.", "Doping only moves the Fermi level in the static crystal's bands, which is crude at 10²¹ per cm³. Phonon drag and polarons are left out, and whether the crystal can be so doped or so heated isn't calculated."], "caution": "Some of these results are doubtful; see the notes after them.", "values": {"net_doping_per_cm3": [1e+18, 1e+19, 1e+20, 1e+21], "seebeck_coefficient_microvolt_per_K": {"300 K": [-3, -3, -3, -3], "600 K": [-7, -7, -7, -6], "900 K": [-10, -10, -10, -9]}, "seebeck_coefficient_with_scattering_by_density_of_states_microvolt_per_K": {"300 K": [-3, -3, -3, -4], "600 K": [-8, -8, -7, -7], "900 K": [-11, -11, -11, -10]}, "conductivity_over_relaxation_time_1e18_per_ohm_m_s": {"300 K": [920, 920, 920, 940], "600 K": [920, 920, 920, 940], "900 K": [910, 910, 920, 930]}, "undoped_seebeck_coefficient_microvolt_per_K": {"300 K": -3, "600 K": -7, "900 K": -10}, "undoped_seebeck_coefficient_with_scattering_by_density_of_states_microvolt_per_K": {"300 K": -3, "600 K": -8, "900 K": -11}, "undoped_conductivity_over_relaxation_time_1e18_per_ohm_m_s": {"300 K": 920, "600 K": 920, "900 K": 910}, "undoped_carriers_of_each_sign_per_cm3": {"300 K": 8.8e+21, "600 K": 8.9e+21, "900 K": 8.9e+21}, "fermi_level_above_the_conduction_band_bottom_eV": {"300 K": [0.94, 0.94, 0.95, 0.99], "600 K": [0.94, 0.94, 0.95, 1.0], "900 K": [0.94, 0.94, 0.95, 1.0]}, "conductivity_mass_in_electron_masses": {"300 K": [0.48, 0.48, 0.49, 0.5], "600 K": [0.49, 0.49, 0.49, 0.51], "900 K": [0.49, 0.49, 0.5, 0.51]}, "seebeck_mass_in_electron_masses": {"300 K": [0.94, 0.94, 0.93, 0.83], "600 K": [0.96, 0.96, 0.95, 0.86], "900 K": [0.96, 0.96, 0.95, 0.89]}, "highest_power_factor_over_relaxation_time_1e10_W_per_m_K2_s": {"300 K": 1.0, "600 K": 4.2, "900 K": 9.0}, "doping_at_that_power_factor_per_cm3": {"300 K": 1e+17, "600 K": 1e+17, "900 K": 1e+17}, "seebeck_coefficient_at_that_power_factor_microvolt_per_K": {"300 K": -3, "600 K": -7, "900 K": -10}, "overlap_of_these_bands_eV": 5.52}, "structure": {"cell": {"a": 5.939}, "sites": [["Li", "4a", 0, 0, 0], ["Li", "4c", 0.25, 0.25, 0.25], ["Ir", "4b", 0.5, 0.5, 0.5], ["Ga", "4d", 0.75, 0.75, 0.75]], "relaxed_in": "r²SCAN", "starting_structure": "a calculated one from the Materials Project"}, "ground_state": {"method": "r²SCAN", "program": "dft", "energy_above_hull_meV_per_atom": 0, "magnetic_order": "none"}, "notes_on_the_results": {"notes": ["The bands are r²SCAN's, corrected by a fit to HSE06's own levels at 78 k-points. Near the edges the fit misses a point that is left out of it by about 7 meV, on average.", "The bands have an overlap of 5.52 eV, against an overlap of 5.15 eV in r²SCAN with spin–orbit coupling. A narrow gap or an overlap can change much with the method, and these results with it.", "Within 0.3 eV of their bottom, the conduction bands have minima at a point near k = (0.92, 0.54, 0.01) (6 valleys, in one spin–orbit branch), at a point near k = (0.99, 0.02, 0.02) (3 valleys, in one spin–orbit branch, 0.08 eV higher) and at a point near k = (1, 0.03, 0) (3 valleys, in one spin–orbit branch, 0.29 eV higher). Here k is in the reciprocal axes of the conventional cell. Valleys with a barrier of under 15 meV between them count as one. Where the coupling parts the spins, a valley that is named for a point may lie beside it.", "BoltzTraP2 interpolated the bands from 701 k-points that symmetry leaves distinct, and misses further points in and around the overlap by about 3 meV.", "If the real crystal has a gap, even HSE06 may leave it too narrow or closed, since the structure was relaxed without one, which can move the bonds that set it.", "The undoped crystal's own electrons and holes change the coefficient by 10 μV/K or more up to 10²¹ per cm³ at 300 K, up to 10²¹ at 600 K and up to 10²¹ at 900 K, and the second set's often at heavier doping and lower temperature too. Those values hang on the overlap, and on giving electrons and holes the same relaxation time.", "The undoped values hang on the overlap, and the coefficient above all on the assumption that electrons and holes have the same relaxation time.", "The highest power factor is sought among the dopings of 10¹⁷ to 10²¹ per cm³ that give the coefficient the carriers' own sign, and leave the Fermi level within 0.5 eV of the overlap. At 300, 600 and 900 K it is still rising at one of those limits. At 300, 600 and 900 K its coefficient is under 100 μV/K in size, so the carriers' own conduction of heat would leave a poor thermoelectric."]}, "run_times": {"this_property": ["r²SCAN+SOC single point with band energies, 4 runs (4 atoms, 1,024 k-points): from 9 s (bands at 10 k-points) to 17 s (bands at 35 k-points) on 4 vCPUs, summing to 53 s.", "r²SCAN+SOC single point with band energies, 3 runs (4 atoms, 1,024 k-points): from 7 s (bands at 188 k-points) to 13 s (bands at 246 k-points) on 16 vCPUs (AMD EPYC), summing to 30 s.", "Gaussian-process model of a hybrid's correction to the bands, 4 runs: 2 to 3 s each on 4 vCPUs (AMD EPYC), summing to 10 s.", "HSE06+SOC single point with band energies, 3 runs (4 atoms, 5×5×5 k-mesh, light settings): from 18 s to 26 s (both of those: bands at 20 k-points) on 16 vCPUs (AMD EPYC), summing to 66 s.", "BoltzTraP2, band interpolation and Boltzmann transport (4 atoms, 12 bands, 701 irreducible k-points): 53 s on 4 vCPUs (AMD EPYC).", "BoltzTraP2, band interpolation and search for valleys (4 atoms, 12 bands, 701 irreducible k-points): 51 s on 4 vCPUs (AMD EPYC).", "Together these used 37 vCPU-minutes."]}}